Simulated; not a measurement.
{"material": "amorphous SiO₂/largely crystalline HfO₂ with an oxide layer of 75% Sn and 25% Tm", "family": "dipole layers between amorphous silica and largely crystalline hafnia", "design": {"dopant": "Sn", "codopant": "Tm", "share": 25}, "added_cations_1e14_per_cm2": {"Sn": 5.44, "Tm": 1.81}, "method": "Learned potentials made this structure. NEP89 quenched the two films, and PET-MAD relaxed them, and then, with every mass set to 25 u, melted the middle of the stack at 5000 K, held it at 3200 K for 4.5 ps, cooled it to 1400 K in 9 ps and then to 100 K, and relaxed it. r²SCAN in our DFT code at 500 eV (PAW, Γ point, dipole correction) then relaxed it for up to 12 steps, towards 0.12 eV/Å. Atoms tagged 0 stayed where the potentials put them, and those tagged 2 moved as one body. The undoped stacks' and crystalline oxides' values were calculated beforehand in our DFT code, with the same PAW files. A threshold shift is the vacuum step of a blank, which is the same stack with a layer of HfO₂, less this stack's. The learned potential is poor for open 4f shells, so it melted Lu in place of Tm, and only the DFT relaxation tells the two apart. There Tm is trivalent, with its 4f electrons held in the core, so their levels are left out of the gap.", "check_against_measurements": {"summary": "This method missed its check against measured shifts twice. At first, against the stack with no layer, only three of La, Al, Y, Mg and Sc had the right sign, where four were asked. The blank was brought in after that, and Ti, Ta, Sr and three lanthanides were tried, the last with Y standing in for them in the melt. Differences between layers were then 0.32 V off (root mean square), where 0.25 was allowed and predicting no change gives 0.44. Against the blank, ten of the 11 shifts were too negative, and two of the three measured as positive weren't reproduced. The most negative shift was about twice the largest reported for it, and for the four new elements with negative measured shifts, differences were no better than predicting none. So the check supports a large change's direction, and not its size. Most measured doses are unknown, and two values are inferred from abstracts. The other elements, and the gap, thickness and energy, are unchecked.", "properties": {"threshold shift": {"bar": "missed, with differences between layers 0.32 V off, where 0.25 was allowed and predicting no change gives 0.44, and two of three measured positive shifts not reproduced", "least_change_taken_as_resolved": "0.75 V"}}}, "limits": "There is no silicon channel, gate metal or fixed charge, and the layer was put at the interface by hand. The potentials have no explicit long-range electrostatics. PET-MAD's energies favour large dipoles more than r²SCAN's do, so it probably exaggerates differences between layers. The slab's free faces can set its gap. The melt's height is fixed by an assumed volume for each oxide, which the added thickness mostly repeats.", "caution": "Some of these results are doubtful; see the notes after them.", "zero_of_the_shifts": "The blank only adds HfO₂ to HfO₂, which should shift nothing, yet its vacuum step lies 0.26 ± 0.05 V from that of the stack with no layer, for an unknown cause. So the zero of these shifts is unsure by about that much, and those from the blank were mostly more negative than the measured ones. This layer's mean shift is negative from the blank and positive from the stack with no layer, so the calculation doesn't show which way it moves a threshold.", "cells": 117, "threshold_shift_V": {"mean": -0.07, "standard_error": 0.075}, "added_thickness_angstrom": {"mean": 2.736, "standard_error": 0.024}, "slab_gap_r2SCAN_plus_HSE06_opening_eV": {"mean": 3.574, "standard_error": 0.065}, "energy_per_cation_from_crystalline_oxide_eV": {"mean": 0.66, "standard_error": 0.034}, "single_cells_shifts_V": [0.16, -1.36, 0.88, -0.57, 0.05, 0.14, 0.04, -0.5, 0.82, -1.77, 1.15, -1.11, 0.06, -0.42, -0.08, 0.13, -0.35, 0.02, 1.71, -0.75, 0.46, 0.25, -0.12, -0.9, 0.35, -0.68, -1.3, -0.89, 1.12, 0.43, -0.29, -0.51, 0.17, -1.19, -0.24, 0.77, 1.39, 0.87, -0.18, -0.0, 0.17, 0.15, 0.71, -0.71, 0.58, -1.06, -0.2, 0.79, -0.75, -0.19, -0.71, 1.27, -1.04, -0.32, -0.21, -1.02, -0.79, -0.96, -0.43, 1.04, 0.13, 0.64, -0.92, -0.92, 0.5, 3.18, 0.7, 0.41, 0.08, 0.3, -1.87, 1.14, -1.33, 0.77, -0.15, -1.92, -0.65, -0.67, -0.24, -0.14, -0.26, -0.22, -0.58, 0.16, 0.23, -0.37, -0.12, 1.06, -0.96, -0.1, -1.07, 1.49, -0.67, -0.33, -0.19, -0.28, -0.31, -0.79, 0.3, 0.35, -1.18, 0.25, -1.19, 0.83, -0.14, 0.75, 0.27, 0.64, 0.89, -1.01, -0.04, 1.15, -0.01, 0.64, -0.93, 0.66, -0.18], "report": "Means over 117 cells, each ± its standard error. Learned potentials melted, quenched and relaxed them, and r²SCAN relaxed their middles further.\nLeft out: 10 because the gap was under 0.2 eV; 1 because an atom of the melt reached an outer face.\nThreshold shift from the blank: −0.07 ± 0.08 V. Single cells scatter by 0.81 V, with quartiles of −0.67, −0.12 and +0.43 V.\nThat is a dipole of −0.03 ± 0.03 D for each added cation, counted positive where the hafnia's side is positive.\nFrom the stack with no layer, the shift would be +0.19 ± 0.08 V. The check against measurements didn't settle which zero is better. The two zeros give opposite signs here.\nFormal ionic charges on the same atoms, with no electronic screening, would give −0.48 ± 0.35 V from the blank.\nIn 4 of the cells, HSE06 at fixed atoms moves the shift by −0.03 ± 0.03 V. That isn't included.\nNo measured shift was compared for Sn.\nNo measured shift was compared for Tm.\nSn: effective coordination number 4.9, with Sn–O bonds of 2.03 Å. Of its oxygens, 34% also bind Si and 58% Hf. Its depths have a standard deviation of 2.0 Å.\nTm: effective coordination number 5.2, with Tm–O bonds of 2.21 Å. Of its oxygens, 44% also bind Si and 52% Hf. Its depths have a standard deviation of 1.9 Å.\nAgainst the stack with no layer, Si–O–Si bridges change by −2.6 ± 0.2 a cell, and oxygens on just one Si by +5.4 ± 0.4. Against the blank, whose HfO₂ itself opens about two bridges, they change by −0.6 ± 0.2 and +1.4 ± 0.4.\nCells with an O–O bond: 2.\nThickness added to the stack with no layer: +2.74 ± 0.02 Å. The melt was held 2.74 Å taller, by an assumed 37.8 Å³ for each added cation with its oxygen, so this thickness mostly repeats an input.\nGap of the whole slab: 3.57 ± 0.06 eV, against 5.09 in the blank. It is r²SCAN's mean of 2.51 eV, plus the 1.07 eV that HSE06 adds in 4 of the cells.\nIn r²SCAN the highest filled state lies 95% on O, with 32% in the two unmelted outer layers. In r²SCAN the lowest empty state lies 57% on O, 34% on Sn, 6% on Hf, with 2% in the two unmelted outer layers. A state's shares are as our DFT code divides it among the atoms, and another division would give other shares.\nEnergy to take in a cation from SnO₂ (space group 136, relaxed in r²SCAN in VASP) and Tm₂O₃ (space group 206, relaxed in r²SCAN in VASP): +0.66 ± 0.03 eV. It includes what the fast quench leaves in the glass.\nThe learned potential is poor for open 4f shells, so it melted Lu in place of Tm, and only the DFT relaxation tells the two apart. There Tm is trivalent, with its 4f electrons held in the core, so their levels are left out of the gap.\nr²SCAN's root mean square force on the melted atoms was 0.25 eV/Å before it relaxed them. The largest force left in a cell has a median of 0.11 eV/Å, and is at most 2.63.", "notes_on_the_results": {"known_limit": "Where our DFT code holds a lanthanide's 4f shell in the core, it uses pslibrary's PAW files with an added f projector. That projector was set by agreement with VASP, so a repeat in VASP isn't wholly independent. "}, "run_times": ["melt and quench of 2 cells with the learned potential PET-MAD, 64 runs (167 atoms): 2,134 to 5,450 s each on 4 vCPUs (AMD EPYC, Intel Xeon).", "r²SCAN relaxation in our DFT code, 127 runs (167 atoms): 148 to 1,973 s each on 16 vCPUs (AMD EPYC, Intel Xeon).", "HSE06 single point in our DFT code, 4 runs (167 atoms): 492 to 807 s each on 16 vCPUs (AMD EPYC)."]}